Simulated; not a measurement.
{"formula": "Sr6MgAg5", "space_group": "Immm", "property": "electric field gradients and quadrupole couplings", "method": {"name": "r²SCAN", "program": "dft", "known_error": "In our tests on 74 crystals, 83 quadrupole couplings of various elements lay typically 10% from the measured ones, and within 25% four times in five, though small ones can be far off."}, "notes": ["The gradients are for atoms at rest. Vzz is the tensor's principal value of largest size. A coupling is the size of eQVzz/h, for the isotope's tabulated quadrupole moment Q (Stone, IAEA, INDC(NDS)-0833, 2021). A site's number counts its element's sites in the structure's order."], "caution": "Some of these results are doubtful; see the notes after them.", "values": {"sites": {"Sr1": {"Vzz_1e21_V_per_m2": null}, "Sr2": {"Vzz_1e21_V_per_m2": -0.22, "asymmetry": 0.19, "isotope": "87Sr", "quadrupole_coupling_size_MHz": 1.62, "highest_NQR_line_MHz": 0.269}, "Mg": {"Vzz_1e21_V_per_m2": 0.19, "asymmetry": 0.4, "Vzz_axis": "along b", "isotope": "25Mg", "quadrupole_coupling_size_MHz": 0.914, "highest_NQR_line_MHz": 0.266}, "Ag1": {"Vzz_1e21_V_per_m2": -3.62, "asymmetry": 0.72}, "Ag2": {"Vzz_1e21_V_per_m2": -2.46, "asymmetry": 0.99}, "Ag3": {"Vzz_1e21_V_per_m2": null}}}, "structure": {"cell": {"a": 5.573, "b": 7.918, "c": 16.676}, "sites": [["Sr", "4g", 0, 0.2619, 0], ["Sr", "8l", 0, 0.2446, 0.329], ["Mg", "2b", 0, 0.5, 0.5], ["Ag", "2c", 0.5, 0.5, 0], ["Ag", "4i", 0, 0, 0.155], ["Ag", "4j", 0.5, 0, 0.3327]], "relaxed_in": "r²SCAN", "starting_structure": "a calculated one from the Alexandria database"}, "ground_state": {"method": "r²SCAN", "program": "dft", "energy_above_hull_meV_per_atom": 74, "magnetic_order": "none"}, "notes_on_the_results": {"notes": ["In 10²¹ V/m², Vzz comes out as +0.4 (asymmetry 0.05) at Sr1 and +0.48 (asymmetry 0.42) at Ag3. That isn't given as a value, since it changes much with the k-points.", "At Mg, a coarser mesh of k-points changes the gradient by 8%.", "At Sr2, Ag1 and Ag2, a coarser mesh of k-points may change the gradient by up to a quarter, or by 0.04 × 10²¹ V/m² where it is small.", "Where the asymmetry is near 1, Vzz's sign and axis say little."]}, "run_times": {"this_property": ["r²SCAN single point with electric field gradients, 2 runs (12 atoms): 12 s (243 k-points) and 16 s (540 k-points) on 16 vCPUs (AMD EPYC)."]}}